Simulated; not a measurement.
{"formula": "Ti2MoZn", "space_group": "P4/mmm", "property": "electric field gradients and quadrupole couplings", "method": {"name": "r²SCAN", "program": "dft", "known_error": "In our tests on 74 crystals, 83 quadrupole couplings of various elements lay typically 10% from the measured ones, and within 25% four times in five, though small ones can be far off."}, "notes": ["The gradients are for atoms at rest. Vzz is the tensor's principal value of largest size. A coupling is the size of eQVzz/h, for the isotope's tabulated quadrupole moment Q (Stone, IAEA, INDC(NDS)-0833, 2021)."], "caution": "Some of these results are doubtful; see the notes after them.", "values": {"sites": {"Ti": {"Vzz_1e21_V_per_m2": 1.43, "asymmetry": 0.0, "isotope": "49Ti", "quadrupole_coupling_size_MHz": 8.52, "highest_NQR_line_MHz": 1.83}, "Mo": {"Vzz_1e21_V_per_m2": 8.45, "asymmetry": 0.0, "isotope": "95Mo", "quadrupole_coupling_size_MHz": 4.5, "highest_NQR_line_MHz": 1.35}, "Zn": {"Vzz_1e21_V_per_m2": -3.68, "asymmetry": 0.0, "Vzz_axis": "along c (towards a neighbouring Mo)", "isotope": "67Zn", "quadrupole_coupling_size_MHz": 10.9, "highest_NQR_line_MHz": 3.26}}}, "structure": {"cell": {"a": 3.219, "c": 6.046}, "sites": [["Ti", "2g", 0, 0, 0.238], ["Mo", "1c", 0.5, 0.5, 0], ["Zn", "1d", 0.5, 0.5, 0.5]], "relaxed_in": "r²SCAN", "starting_structure": "a calculated one from the Open Quantum Materials Database"}, "ground_state": {"method": "r²SCAN", "program": "dft", "energy_above_hull_meV_per_atom": 0, "magnetic_order": "none"}, "notes_on_the_results": {"notes": ["At Ti and Mo, a coarser mesh of k-points may change the gradient by up to a quarter, or by 0.04 × 10²¹ V/m² where it is small."]}, "run_times": {"this_property": ["r²SCAN single point with electric field gradients (4 atoms, 16,250 k-points): 20 s on 16 vCPUs (AMD EPYC).", "r²SCAN single point with electric field gradients (4 atoms, 6,084 k-points): 23 s on 4 vCPUs (AMD EPYC).", "Together these used 6.9 vCPU-minutes."]}}